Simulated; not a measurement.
{"formula": "K2(H6TeO6)(SeO4)", "space_group": "C2/c", "property": "effective masses", "method": {"name": "r²SCAN without spin–orbit coupling or phonons, as the bare bands' conductivity masses, averaged over each edge's carriers at 300 K", "program": "The DFT code and BoltzTraP2 26.3.1", "known_error": "We have no test on bands as narrow as its holes', whose masses depend strongly on the functional, and whose real carriers often hop as small polarons, while in our tests the electrons' masses of 12 semiconductors were 8% off HSE06's."}, "notes": ["A carrier's mass is the harmonic mean over directions.", "The distance to the next band is the least at one k-point, among the states within 0.1 eV of the edge.", "A density-of-states mass gives the effective density of states at 300 K, and can lie under the conductivity mass where a band isn't parabolic.", "Coordinates of k are in the reciprocal axes of the conventional cell.", "The remaining notes are on the crystal's structure and ground state.", "The gap in r²SCAN is typically 20 to 30% too narrow, by our tests."], "structure": {"cell": {"a": 11.575, "b": 6.424, "c": 13.758, "beta": 106}, "sites": [["K", "8f", 0.1512, 0.196, 0.6395], ["H", "8f", 0.0952, 0.4823, 0.4326], ["H", "8f", 0.1059, 0.0152, 0.8926], ["H", "8f", 0.1616, 0.3007, 0.1399], ["Te", "4c", 0.25, 0.25, 0], ["Se", "4e", 0, 0.2876, 0.25], ["O", "8f", 0.034, 0.4342, 0.1629], ["O", "8f", 0.0982, 0.1114, 0.9473], ["O", "8f", 0.1175, 0.1405, 0.3], ["O", "8f", 0.1713, 0.4834, 0.4873], ["O", "8f", 0.2325, 0.2207, 0.1352]], "relaxed_in": "r²SCAN", "starting_structure": "a measured one from the Crystallography Open Database"}, "values": {"electron_mass_mₑ": 0.71, "electron_masses_by_direction_mₑ": {"at 3° from c": 0.67, "at 3° from the normal to the bc plane": 0.72, "along b": 0.75}, "electron_density_of_states_mass_mₑ": 0.69, "effective_density_of_conduction_states_at_300_K_per_cm3": 1.4e+19, "conduction_bottom_at": "Γ", "distance_to_the_next_conduction_band_eV": 0.42, "hole_mass_mₑ": 20, "hole_masses_by_direction_mₑ": {"at 6° from a": 14, "at 6° from the normal to the ab plane": 22, "along b": 32}, "hole_density_of_states_mass_mₑ": 16, "effective_density_of_valence_states_at_300_K_per_cm3": 1.6e+21, "valence_top_at": "zone-boundary point k = (1, 0, 0)", "distance_to_the_next_valence_band_eV": 0.0}, "ground_state": {"method": "r²SCAN", "program": "dft", "energy_above_hull_meV_per_atom": 0, "magnetic_order": "none"}, "run_times": {"this_property": ["r²SCAN single point with band energies, 6 runs (40 atoms, 24 k-points): from 8 s (bands at 5 k-points) to 70 s (bands at 320 k-points) on 16 vCPUs (AMD EPYC), summing to 3.6 min.", "BoltzTraP2, band interpolation and Boltzmann transport (40 atoms, 12 bands, 380 irreducible k-points): 16 s on 4 vCPUs (AMD EPYC).", "Together these used 59 vCPU-minutes."]}}